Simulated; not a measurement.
{"formula": "SrPdTeO6", "space_group": "P312", "property": "Seebeck coefficient against doping and temperature", "of": {"carriers": "holes"}, "method": {"name": "Boltzmann equation at a constant relaxation time, on r²SCAN's bands with spin–orbit coupling", "program": "The DFT code and BoltzTraP2 26.3.1", "known_error": "In our only tests with gaps over 1 eV in r²SCAN, on three oxides and TiCoSb, whose gaps reach 2.2 eV, it fell short of all 14 measured coefficients, typically by a third."}, "notes": ["BoltzTraP2 interpolated the bands from 62 k-points that symmetry leaves distinct, and misses further points near the edges by about 1 meV.", "Each mass is that of one parabolic band with as many holes and the same conductivity or Seebeck coefficient.", "The values without an axis are for grains of all orientations side by side.", "While one sign of carrier conducts, the coefficient depends on how the relaxation time changes with energy, and not on its length. The second set of values has scattering in proportion to the density of states, which in doped crystals missed measurements by more, nearly always falling short, and sometimes had the wrong sign.", "Doping only moves the Fermi level in the static crystal's bands, which is crude at 10²¹ per cm³. Phonon drag and polarons are left out, and whether the crystal can be so doped or so heated isn't calculated.", "The remaining notes are on the crystal's structure and ground state.", "In our tests on compounds of Rh, Ir, Pd, Pt or Au with oxygen or a halogen, the gap in r²SCAN was typically 30 to 50% narrower than HSE06's, which may itself be too wide."], "caution": "Some of these results are doubtful; see the notes after them.", "values": {"net_doping_per_cm3": [1e+18, 1e+19, 1e+20, 1e+21], "seebeck_coefficient_microvolt_per_K": {"300 K": [662, 465, 273, 122], "600 K": [773, 575, 378, 192], "900 K": [823, 625, 427, 233]}, "seebeck_coefficient_with_scattering_by_density_of_states_microvolt_per_K": {"300 K": [582, 385, 193, 36], "600 K": [689, 491, 294, 112], "900 K": [753, 555, 357, 167]}, "seebeck_coefficient_by_axis_microvolt_per_K": {"a": {"300 K": [660, 462, 270, 119], "600 K": [775, 577, 380, 196], "900 K": [827, 629, 431, 237]}, "c": {"300 K": [669, 472, 280, 128], "600 K": [769, 571, 374, 184], "900 K": [814, 616, 418, 222]}}, "conductivity_over_relaxation_time_1e18_per_ohm_m_s": {"300 K": [0.0069, 0.069, 0.67, 5.4], "600 K": [0.0045, 0.045, 0.44, 3.9], "900 K": [0.0032, 0.032, 0.32, 2.9]}, "conductivity_over_relaxation_time_by_axis_1e18_per_ohm_m_s": {"a": {"300 K": [0.0071, 0.071, 0.69, 5.4], "600 K": [0.0046, 0.046, 0.45, 4.0], "900 K": [0.0033, 0.033, 0.33, 3.1]}, "c": {"300 K": [0.0064, 0.063, 0.62, 5.3], "600 K": [0.0042, 0.042, 0.42, 3.7], "900 K": [0.0029, 0.029, 0.29, 2.6]}}, "fermi_level_below_the_valence_band_top_eV": {"300 K": [-0.13, -0.07, -0.01, 0.08], "600 K": [-0.34, -0.22, -0.1, 0.03], "900 K": [-0.58, -0.4, -0.22, -0.03]}, "conductivity_mass_in_electron_masses": {"300 K": [4.1, 4.1, 4.2, 5.3], "600 K": [6.3, 6.3, 6.4, 7.3], "900 K": [8.8, 8.8, 8.9, 9.7]}, "seebeck_mass_in_electron_masses": {"300 K": [3.7, 3.7, 3.8, 4.6], "600 K": [4.4, 4.4, 4.4, 4.5], "900 K": [4.3, 4.3, 4.3, 4.2]}, "highest_power_factor_over_relaxation_time_1e10_W_per_m_K2_s": {"300 K": 7.9, "600 K": 14, "900 K": 16}, "doping_at_that_power_factor_per_cm3": {"300 K": 1e+21, "600 K": 1e+21, "900 K": 1e+21}, "seebeck_coefficient_at_that_power_factor_microvolt_per_K": {"300 K": 124, "600 K": 192, "900 K": 233}, "gap_of_these_bands_eV": 2.06}, "structure": {"cell": {"a": 5.193, "c": 5.425}, "sites": [["Sr", "1a", 0, 0, 0], ["Pd", "1d", "1/3", "2/3", 0.5], ["Te", "1f", "2/3", "1/3", 0.5], ["O", "6l", 0.3756, 0.0094, 0.7004]], "relaxed_in": "r²SCAN", "starting_structure": "a calculated one, made by putting other elements into a structure from the Materials Project or the Crystallography Open Database and relaxing it with the learned potential PET-OMat"}, "ground_state": {"method": "r²SCAN", "program": "dft", "energy_above_hull_meV_per_atom": 0, "magnetic_order": "none"}, "notes_on_the_results": {"notes": ["The bands have a gap of 2.06 eV, against a gap of 2.11 eV without spin–orbit coupling.", "Within 0.3 eV of their top, the valence bands have maxima at a point near k = (0.33, 0.33, 0.03) (2 valleys, in one spin–orbit branch), at a point near k = (0.33, 0.33, 0.03) (2 valleys, in one spin–orbit branch, 0.09 eV lower), at a point near k = (0.33, 0.33, 0.31) (2 valleys, in one spin–orbit branch, 0.22 eV lower) and at a point near k = (0.33, 0.33, 0.29) (2 valleys, in one spin–orbit branch, 0.26 eV lower). Here k is in the reciprocal axes of the conventional cell. Valleys with a barrier of under 15 meV between them count as one. Where the coupling parts the spins, a valley that is named for a point may lie beside it.", "The highest power factor is sought among the dopings of 10¹⁷ to 10²¹ per cm³ that give the coefficient the carriers' own sign, and leave the Fermi level within 0.5 eV of the gap. At 600 and 900 K it is still rising at one of those limits."]}, "run_times": {"this_property": ["r²SCAN+SOC single point with band energies, 2 runs (9 atoms, 81 k-points): 13 s (bands at 44 k-points) and 13 s (bands at 50 k-points) on 16 vCPUs (Intel Xeon).", "BoltzTraP2, band interpolation and Boltzmann transport (9 atoms, 14 bands, 62 irreducible k-points): 10 s on 4 vCPUs (AMD EPYC).", "BoltzTraP2, band interpolation and search for valleys (9 atoms, 14 bands, 62 irreducible k-points): 3 s on 4 vCPUs (AMD EPYC).", "Together these used 7.8 vCPU-minutes."]}}